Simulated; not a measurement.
{"formula": "CaBr2", "space_group": "Pnnm", "property": "large polarons", "method": {"name": "r²SCAN+rVV10, by Fröhlich's model and Feynman's solution of it, from the band masses, the Born charges and the vibrations at Γ, with the response to a field in r²SCAN", "program": "dft", "known_error": "In our tests on six simple semiconductors and halides, the electrons' coupling lay within 20% of the value that follows from measurements in five (listed by Devreese, arXiv:cond-mat/0004497) and was half of it in CuCl (whose measured phonon we took from memory), and holes, edges of d or f bands and compounds of Pb, Bi or Po weren't tested."}, "notes": ["Spin–orbit coupling is left out. Where an edge is made of the levels of Br, other than s levels, it can change that carrier's mass severalfold, and the other values change with the mass.", "Masses are in electron masses, at the polar phonons' energy from each band edge, and α is the Fröhlich coupling. The model leaves out short-range forces, which can trap a carrier whatever its α.", "Here k is in the reciprocal vectors of the cell that is given.", "The remaining notes are on the crystal's structure and ground state.", "A real form can lie above another if it is made at high pressure or temperature. DFT can also misrank two forms, as r²SCAN puts rutile above anatase, and hcp Co above bcc.", "The gap of a halide in r²SCAN+rVV10 is typically 25 to 35% too narrow, by our tests."], "structure": {"cell": {"a": 6.497, "b": 6.896, "c": 4.299}, "sites": [["Ca", "2a", 0, 0, 0], ["Br", "4g", 0.2562, 0.3432, 0]], "relaxed_in": "r²SCAN+rVV10", "starting_structure": "a measured one from the Crystallography Open Database"}, "values": {"electron_frohlich_coupling": 3.87, "electron_polaron_binding_meV": 102, "electron_polaron_mass_m_e": 2.0, "hole_frohlich_coupling": 4.62, "hole_polaron_binding_meV": 126, "hole_polaron_mass_m_e": null, "mean_longitudinal_polar_phonon_meV": 25}, "ground_state": {"method": "r²SCAN+rVV10", "program": "dft", "energy_above_hull_meV_per_atom": 6, "magnetic_order": "none"}, "notes_on_the_results": {"notes": ["ε∞ is 3.07 and ε₀ is 6.74, and 1/ε∞ − 1/ε₀, as a mean over directions, is 0.177. The longitudinal polar modes that screen most lie between 9 and 32 meV. One mean stands for them only roughly.", "Electrons, at Γ: the conductivity mass is 0.78, and α uses ⟨√m⟩² = 0.81. Summed over the polar modes, α is 3.87, and with a mean phonon of 25 meV the length √(ħ/2mω) is 13.7 Å. The polaron is bound by 102 meV, and its mass is 2.0.", "Holes, at Γ: the conductivity mass is 1.1, and α uses ⟨√m⟩² = 1.2, over 2 bands. Summed over the polar modes, α is 4.62, and with a mean phonon of 25 meV the length √(ħ/2mω) is 11.2 Å. The polaron is bound by 126 meV, and its mass is 6.1. With the band's anisotropy, the coupling is taken to add to the polaron's mass as α = 5.74 would in a round band. The bands' mixing, which is left out, would make the polaron heavier. By direction and band, the masses run from about 0.49 to 2.2 or more, so one mass stands for them only roughly. The polaron's mass counts as no value, since at so strong a coupling it rises steeply with any error in α, and the carrier may trap itself. Another valley at a point near k = (0.4, 0, 0), 0.07 eV further from the gap, is left out.", "The remaining notes are on the crystal's structure and ground state.", "The crystal lies 6 meV per atom above another structure of this formula, one from Alexandria in space group R-3m."]}, "run_times": {"this_property": ["r²SCAN+rVV10 finite-difference Γ-point phonons with their ground state (6 atoms, 48 k-points): 12 s on 16 vCPUs (AMD EPYC).", "r²SCAN DFPT permittivity and Born charges with their ground state (6 atoms, 48 k-points, further k-points of its own for the field's response): 16 s on 4 vCPUs (AMD EPYC).", "r²SCAN+rVV10 single point with band energies, 5 runs (6 atoms, 48 k-points): from 4 s (bands at 7 k-points) to 11 s (bands at 56 k-points) on 4 vCPUs (AMD EPYC), summing to 30 s.", "Together these used 6.3 vCPU-minutes."]}}